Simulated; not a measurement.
{"kind": "a ferroelectric domain wall's energy and its barrier to moving", "material": "ZrO₂", "phase": "the polar orthorhombic phase (Pca2₁), with its long axis a, its polar and spacer layers of oxygen stacked along b, and its polar axis c. Its non-polar parent is taken as the cubic fluorite", "condition": "a bulk crystal strained across its polar axis, by 0% along a and +1.5% along b, with c relaxed, as in a film", "wall": "180° wall on (010), with the tetragonal pattern reversed and the polar layers shifted by half a cell", "domains": "B is A under the operation (−a,−b,−c) about a cation's site of the cubic fluorite. The tetragonal pattern is the oxygen columns' alternating shift along a.", "route": "As the wall moves, each oxygen stays within its own tetrahedron of cations.", "method": "Plane-wave PAW DFT at 0 K, with no applied field and no zero-point energy, in our DFT code, whose builds are named with the runs below. The main method is r²SCAN+rVV10, on whose forces the structures were relaxed. The periodic cell has 132 sites and two walls, and is 56 Å long. Its first two vectors are the single domain's, and its third was free, under that domain's own stress, so that the energies are enthalpies. The two domains were joined at a plane and relaxed. After a first, narrower search, the learned potential PET-MAD relaxed 180 shaken or shifted copies of one wall, in 2 rounds that each began from the lowest form so far. DFT relaxed 5 forms, that of the first search included, each with the second wall made an image of the first, and the wall's energy is half of the cell's excess. A form was barred if it changed the middle of a domain, moved the wall, left over 11.5 Å with no polar row, had a monoclinic layer or reversed the polarisation more than once. The step is a climbing elastic band of 19 images, on which one wall moves by 5.14 Å to its next like place, everywhere at once. PET-MAD relaxed 12 starting paths, and DFT 2 of them, with steps that the potential proposed. For those starts and steps, a rough term for long-range electric fields was added to the potential. r²SCAN and PBEsol each relaxed the main method's form again, on its own relaxed crystal's lattice, and its band too if that form lasted. The values in LDA and HSE06 are single points on the main method's structures, stretched to each one's own lattice, which tend to agree better than separate relaxations would. Our DFT code's energies are on a 4×4×1 k-mesh through Γ, where the relaxations had it shifted, at a cutoff of 540 eV (510 in HSE06). Its search for lower electronic states was on for each of those points, which were closed shells, without spin. A real wall moves far more easily, by small nuclei and with the help of heat.", "numerical_checks": "In a few early wurtzites and PbTiO₃, VASP's wall energies and barriers on the same structures lay within 3% of these. In 19 walls a search three times as wide changed no energy by over 0.1%, and lowered no barrier by over 3.4 mJ/m² (7%). In short cells of 17 wurtzites and PbTiO₃ the RPA's wall energies lay 3 to 14% over r²SCAN's, and its barriers within 9%. In AgI, CuI and CuBr its energies were 25 to 290% higher, and its barriers up to 41%. In nine fluorites its energies lay within 3%, but for the Pbca wall's, which were about 10 mJ/m² (35 to 71%) lower, and its barriers were up to 54% higher. In longer cells GaN's values moved by under 1%, and the energy and barrier of PbTiO₃'s 90° wall by 1.5 and 11%.", "series": ["The 180° wall on (010), with the tetragonal pattern reversed and the polar layers shifted by half a cell, moving so that each oxygen stays within its own tetrahedron of cations, in bulk ZrO₂ that is strained across its polar axis, changing the strain along b"], "lab_check": "No measured wall energy, barrier or binding energy was found for HfO₂ or ZrO₂, so these values are unchecked. Of the first twelve 180° walls calculated in Hf₀.₅Zr₀.₅O₂, the main method's lowest is the one that is locally Pbca, which is the one that has been imaged (PMC8814215). That is a weak test, since earlier calculations agree. A preprint's line scans find more La at two of HfO₂'s walls than in the domains (arXiv:2603.15041), and our mark, set beforehand, was that La paired with a vacancy binds by over 0.05 eV at more than half of the walls. It does so at four of the six that were calculated, one of them by only 0.07 eV, and the other two give no binding, since the vacancy hops. That too is weak, as it tests only a sign, and our rule for telling a hop was settled after those runs.", "doubts": ["A step of this wall has several routes, often within about a tenth of each other, which the methods rank differently. All follow the main method's here, so another's own barrier can be lower, the LDA's perhaps by a third."], "barrier_to_one_step_mJ_per_m2": {"r²SCAN+rVV10": 391.4, "r²SCAN": 365.2, "PBEsol": 377.2, "LDA": 437.0, "HSE06": 354.0}, "frame": "The wall lies in the xy plane, with the domain A above it and B below, and a step moves it upwards, so that B grows. From the non-polar parent, A's cations are shifted against its anions towards +x, and B's towards −x, and at a 90° wall both towards +z as well. A row is a line of atoms along x.", "in_r²SCAN+rVV10": {"single_domain": {"lattice_Å": {"a": 5.271, "b": 5.136, "c": 5.057}, "tensile_stress_GPa": {"a": 1.6, "b": 5.2, "c": 0.0}, "change_of_polarisation_as_the_wall_passes_by_Berry_phases_µC_per_cm2": 102.3}, "expansion_across_the_wall_pm": 3, "offset_of_A's_cation_lattice_from_B's_along_x_and_y_pm": [-9, 0], "form": "The wall has split in two. The polarisation reverses across one spacer layer, as in the antipolar phase (Pbca), and the extra layer lies within one domain, between polar layers of the same sign.", "rows_across_the_wall": {"columns": "element, height above the wall (Å), shift along x (Å) from the middle of its four cations in the cubic parent", "rows": ["O -6.6 0.009", "O -6.6 0.009", "O -4.0 0.588", "O -4.0 0.599", "O -1.5 0.014", "O -1.5 -0.018", "O 1.1 -0.558", "O 1.1 -0.517", "O 3.7 -0.004", "O 3.7 -0.091", "O 6.2 -0.134", "O 6.2 -0.013", "O 8.8 -0.448", "O 8.8 -0.483"]}, "bonds_and_charges": {"about": "An ion's neighbours are the counter-ions within 1.27 times the mean of its three shortest bonds.", "in_a_domain": {"Zr": {"ions_by_number_of_neighbours": {"7": 4}, "shortest_mean_longest_bond_Å": [2.048, 2.167, 2.269], "least_and_most_Bader_charge": [2.69, 2.69]}, "O": {"least_and_most_Bader_charge": [-1.35, -1.34]}}, "within_2.9_Å_of_the_wall": {"Zr": {"ions_by_number_of_neighbours": {"7": 6}, "shortest_mean_longest_bond_Å": [2.036, 2.168, 2.333], "least_and_most_Bader_charge": [2.69, 2.69]}, "O": {"least_and_most_Bader_charge": [-1.36, -1.33]}}, "the_same_at_the_top_of_the_step": {"O": {"least_and_most_Bader_charge": [-1.37, -1.32]}, "Zr": {"ions_by_number_of_neighbours": {"6": 2, "7": 2}, "shortest_mean_longest_bond_Å": [2.017, 2.152, 2.384], "least_and_most_Bader_charge": [2.68, 2.71]}}}, "step": {"wall's_area_in_the_cell_Å2": 26.7, "images'_energies_meV": [0, 101, 186, 239, 247, 224, 236, 359, 512, 651, 582, 536, 532, 558, 647, 455, 311, 209, 186, 99, -1], "share_of_the_step's_dipole_by_formal_charges": [0.0, -0.03, -0.09, -0.12, -0.04, 0.06, 0.02, 0.03, 0.09, 0.19, 0.34, 0.44, 0.46, 0.53, 0.72, 0.85, 0.9, 0.89, 0.92, 0.97, 1.0], "furthest_move": "O, by 1.71 Å", "order": "The cell's 2 moving rows go partly out of step."}}, "in_r²SCAN": {"lattice_Å": {"a": 5.286, "b": 5.148, "c": 5.072}, "tensile_stress_GPa": {"a": 1.4, "b": 5.2, "c": 0.0}, "change_of_polarisation_as_the_wall_passes_by_Berry_phases_µC_per_cm2": 97.7}, "in_PBEsol": {"lattice_Å": {"a": 5.256, "b": 5.126, "c": 5.044}, "tensile_stress_GPa": {"a": 1.5, "b": 5.0, "c": 0.0}, "change_of_polarisation_as_the_wall_passes_by_Berry_phases_µC_per_cm2": 103.7}, "band_edges": {"about": "On the k-mesh, with the potentials lined up in the middles of the domains.", "r²SCAN+rVV10": {"gap_of_a_single_domain_eV": 4.387, "gap_of_the_cell_with_walls_eV": 4.203, "shifts_of_its_valence_and_conduction_edges_eV": [0.06, -0.12]}, "HSE06": {"gap_of_a_single_domain_eV": 5.523, "gap_of_the_cell_with_walls_eV": 5.323, "shifts_of_its_valence_and_conduction_edges_eV": [0.07, -0.13]}}, "structure_in_r²SCAN+rVV10": {"about": "The atoms within 5.5 Å of the plane where the domains were joined, in Å.", "cell": [[5.057, 0.0, 0.0], [0.0, 5.271, 0.0], [0.0, 0.0, 56.559]], "atoms": ["Zr -0.013 -0.166 -5.298", "Zr 2.516 2.793 -5.298", "O 1.825 1.948 -3.555", "O 4.354 0.678 -3.554", "O 1.836 4.583 -4.308", "O 4.365 3.316 -4.307", "Zr -0.042 2.462 -2.561", "Zr 2.487 0.164 -2.561", "O 1.228 1.267 -1.169", "O 3.757 1.360 -1.169", "O 1.197 4.006 -1.572", "O 3.726 3.892 -1.571", "Zr -0.057 -0.164 -0.179", "Zr 2.472 2.790 -0.179", "O 0.607 0.711 1.536", "O 3.136 1.916 1.536", "O 0.648 3.351 0.849", "O 3.177 4.547 0.850", "Zr -0.141 2.513 2.545", "Zr 2.388 0.114 2.544", "O 1.169 1.540 3.881", "O 3.697 1.087 3.882", "O 1.082 4.156 3.662", "O 3.611 3.742 3.662", "Zr -0.041 -0.018 5.054", "Zr 2.487 2.645 5.055"]}, "run_times": ["r²SCAN+rVV10 relaxation of the unit cell in our DFT code, with starts or steps proposed by the learned potential PET-MAD, and its Berry phases, 2 runs (12 atoms): 42 to 47 s each on 8 vCPUs (AMD EPYC).", "r²SCAN+rVV10 relaxations and elastic bands of a clean wall in our DFT code, with starts or steps proposed by the learned potential PET-MAD and a rough term for long-range fields (132 atoms): 23,843 s on 16 vCPUs (Intel Xeon).", "search for a wall's forms by the learned potential PET-MAD, with a rough term for long-range fields, 2 runs (132 atoms): 658 to 1,135 s each on 16 vCPUs (AMD EPYC).", "r²SCAN+rVV10 relaxation of a clean wall in our DFT code, with starts or steps proposed by the learned potential PET-MAD, 6 runs (132 atoms): 136 to 313 s each on 16 vCPUs (AMD EPYC, Intel Xeon).", "search for a wall's paths by the learned potential PET-MAD, with a rough term for long-range fields (132 atoms): 1,827 s on 16 vCPUs (AMD EPYC).", "r²SCAN+rVV10 elastic band of a clean wall in our DFT code, with starts or steps proposed by the learned potential PET-MAD and a rough term for long-range fields, 5 runs (132 atoms): 1,639 to 10,914 s each on 16 vCPUs (AMD EPYC, AMD EPYC 9755, Intel Xeon, Intel Xeon 6975P-C).", "r²SCAN+rVV10 single points in our DFT code, with a search for lower electronic states (132 atoms): 1,412 s on 16 vCPUs (AMD EPYC 9755).", "LDA relaxation of the unit cell in our DFT code, with starts or steps proposed by the learned potential PET-MAD, and its Berry phases, 2 runs (12 atoms): 42 to 88 s each on 8 vCPUs (AMD EPYC, Intel Xeon).", "LDA single points in our DFT code, with a search for lower electronic states (132 atoms): 289 s on 16 vCPUs (AMD EPYC 9755).", "HSE06 relaxation of the unit cell in our DFT code, with starts or steps proposed by the learned potential PET-MAD, 2 runs (12 atoms): 51 to 194 s each on 8 vCPUs (AMD EPYC, Intel Xeon).", "HSE06 single points in our DFT code, with a search for lower electronic states (132 atoms): 103 s on one H100.", "r²SCAN relaxation of the unit cell in our DFT code, with starts or steps proposed by the learned potential PET-MAD, and its Berry phases, 2 runs (12 atoms): 49 to 55 s each on 8 vCPUs (AMD EPYC).", "r²SCAN relaxations and elastic bands of a clean wall in our DFT code, with starts or steps proposed by the learned potential PET-MAD and a rough term for long-range fields (132 atoms): 13,011 s on 16 vCPUs (Intel Xeon).", "r²SCAN relaxation of a clean wall in our DFT code, with starts or steps proposed by the learned potential PET-MAD, 2 runs (132 atoms): 155 to 369 s each on 16 vCPUs (AMD EPYC 9755, Intel Xeon 6975P-C).", "r²SCAN elastic band of a clean wall in our DFT code, with starts or steps proposed by the learned potential PET-MAD and a rough term for long-range fields (132 atoms): 4,570 s on 16 vCPUs (AMD EPYC 9755).", "r²SCAN single points in our DFT code, with a search for lower electronic states (132 atoms): 1,042 s on 16 vCPUs (AMD EPYC 9755).", "PBEsol relaxation of the unit cell in our DFT code, with starts or steps proposed by the learned potential PET-MAD, and its Berry phases, 2 runs (12 atoms): 51 to 142 s each on 8 vCPUs (AMD EPYC, Intel Xeon).", "PBEsol relaxations and elastic bands of a clean wall in our DFT code, with starts or steps proposed by the learned potential PET-MAD and a rough term for long-range fields (132 atoms): 7,048 s on 16 vCPUs (AMD EPYC).", "PBEsol relaxation of a clean wall in our DFT code, with starts or steps proposed by the learned potential PET-MAD, 2 runs (132 atoms): 196 to 281 s each on 16 vCPUs (AMD EPYC 9755).", "PBEsol elastic band of a clean wall in our DFT code, with starts or steps proposed by the learned potential PET-MAD and a rough term for long-range fields (132 atoms): 2,646 s on 16 vCPUs (Intel Xeon 6975P-C).", "PBEsol single points in our DFT code, with a search for lower electronic states (132 atoms): 246 s on 16 vCPUs (AMD EPYC 9755)."]}